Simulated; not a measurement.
{"formula": "ZnIn2SnP4", "space_group": "I-42m", "property": "Seebeck coefficient against doping and temperature", "of": {"carriers": "electrons"}, "method": {"name": "Boltzmann equation at a constant relaxation time, on r²SCAN's bands with spin–orbit coupling", "program": "The DFT code and BoltzTraP2 26.3.1"}, "notes": ["BoltzTraP2 interpolated the bands from 222 k-points that symmetry leaves distinct, and misses further points near the edges by about 1 meV.", "Each mass is that of one parabolic band with as many electrons and the same conductivity or Seebeck coefficient.", "The values without an axis are for grains of all orientations side by side.", "While one sign of carrier conducts, the coefficient depends on how the relaxation time changes with energy, and not on its length. The second set of values has scattering in proportion to the density of states, which in doped crystals missed measurements by more, nearly always falling short, and sometimes had the wrong sign.", "Doping only moves the Fermi level in the static crystal's bands, which is crude at 10²¹ per cm³. Phonon drag and polarons are left out, and whether the crystal can be so doped or so heated isn't calculated."], "caution": "Some of these results are doubtful; see the notes after them.", "structure": {"cell": {"a": 5.775, "c": 11.587}, "sites": [["Zn", "2a", 0, 0, 0], ["In", "4d", 0, 0.5, 0.25], ["Sn", "2b", 0, 0, 0.5], ["P", "8i", 0.2401, 0.2401, 0.1189]], "relaxed_in": "r²SCAN", "starting_structure": "a calculated one, made by putting other elements into a structure from the Materials Project or the Crystallography Open Database and relaxing it with the learned potential PET-OMat"}, "values": {"net_doping_per_cm3": [1e+18, 1e+19, 1e+20, 1e+21], "seebeck_coefficient_microvolt_per_K": {"300 K": [-196, -66, -53, null], "600 K": [-299, -145, -101, null], "900 K": [-400, -233, -149, null]}, "seebeck_coefficient_with_scattering_by_density_of_states_microvolt_per_K": {"300 K": [-144, -25, 8, null], "600 K": [-224, -58, 28, null], "900 K": [-287, -106, 16, null]}, "seebeck_coefficient_by_axis_microvolt_per_K": {"a": {"300 K": [-196, -66, -55, null], "600 K": [-300, -147, -105, null], "900 K": [-404, -238, -156, null]}, "c": {"300 K": [-196, -65, -49, null], "600 K": [-297, -142, -92, null], "900 K": [-391, -223, -132, null]}}, "conductivity_over_relaxation_time_1e18_per_ohm_m_s": {"300 K": [0.27, 2.2, 12, null], "600 K": [0.23, 2.0, 12, null], "900 K": [0.18, 1.6, 11, null]}, "conductivity_over_relaxation_time_by_axis_1e18_per_ohm_m_s": {"a": {"300 K": [0.28, 2.3, 13, null], "600 K": [0.24, 2.1, 12, null], "900 K": [0.19, 1.7, 11, null]}, "c": {"300 K": [0.25, 2.1, 11, null], "600 K": [0.22, 1.8, 10, null], "900 K": [0.17, 1.5, 8.9, null]}}, "undoped_seebeck_coefficient_microvolt_per_K": {"600 K": -554, "900 K": -320}, "undoped_seebeck_coefficient_with_scattering_by_density_of_states_microvolt_per_K": {"600 K": -865, "900 K": -564}, "undoped_seebeck_coefficient_by_axis_microvolt_per_K": {"a": {"600 K": -560, "900 K": -332}, "c": {"600 K": -539, "900 K": -292}}, "undoped_conductivity_over_relaxation_time_1e18_per_ohm_m_s": {"600 K": 0.00014, "900 K": 0.0081}, "undoped_conductivity_over_relaxation_time_by_axis_1e18_per_ohm_m_s": {"a": {"600 K": 0.00014, "900 K": 0.0084}, "c": {"600 K": 0.00013, "900 K": 0.0075}}, "undoped_carriers_of_each_sign_per_cm3": {"600 K": 480000000000000.0, "900 K": 3.4e+16}, "fermi_level_above_the_conduction_band_bottom_eV": {"300 K": [0.02, 0.16, 0.38, null], "600 K": [-0.04, 0.13, 0.36, null], "900 K": [-0.14, 0.06, 0.32, null]}, "conductivity_mass_in_electron_masses": {"300 K": [0.1, 0.13, 0.23, null], "600 K": [0.12, 0.14, 0.24, null], "900 K": [0.16, 0.17, 0.27, null]}, "seebeck_mass_in_electron_masses": {"300 K": [0.093, 0.1, 0.39, null], "600 K": [0.11, 0.14, 0.39, null], "900 K": [0.16, 0.2, 0.44, null]}, "highest_power_factor_over_relaxation_time_1e10_W_per_m_K2_s": {"300 K": 4.0, "600 K": 16, "900 K": 38}, "doping_at_that_power_factor_per_cm3": {"300 K": 3e+20, "600 K": 3e+20, "900 K": 4e+20}, "seebeck_coefficient_at_that_power_factor_microvolt_per_K": {"300 K": -40, "600 K": -78, "900 K": -113}, "with_a_coefficient_of_at_least_100_microvolt_per_K": {"highest_power_factor_over_relaxation_time_1e10_W_per_m_K2_s": {"300 K": 1.2, "600 K": 12}, "doping_at_that_power_factor_per_cm3": {"300 K": 3e+18, "600 K": 1e+20}, "seebeck_coefficient_at_that_power_factor_microvolt_per_K": {"300 K": -132, "600 K": -100}}, "gap_of_these_bands_eV": 1.05}, "ground_state": {"method": "r²SCAN", "program": "dft", "energy_above_hull_meV_per_atom": 8, "magnetic_order": "none"}, "notes_on_the_results": {"notes": ["The bands have a gap of 1.05 eV, against a gap of 1.08 eV without spin–orbit coupling.", "Within 0.3 eV of their bottom, the conduction bands have minima at Γ (one valley) and at the zone-boundary point k = (0.5, 0.5, 0) (2 valleys, 0.28 eV higher). Here k is in the reciprocal axes of the conventional cell. Valleys with a barrier of under 15 meV between them count as one.", "The undoped values hang on the gap, and the coefficient above all on the assumption that electrons and holes have the same relaxation time. At 600 and 900 K they hold only for a perfect crystal, since a real one's defects can outnumber so few carriers. At 600 K the coefficient can be tens of μV/K off, since the sums count no state over 18 kT from the Fermi level. At 300 K the gap is too wide for the sums to give them.", "A null Seebeck coefficient at one doping is where the Fermi level would lie over 0.5 eV beyond the gap, which wasn't calculated.", "The highest power factor is sought among the dopings of 10¹⁷ to 10²¹ per cm³ that give the coefficient the carriers' own sign, and leave the Fermi level within 0.5 eV of the gap. At 300, 600 and 900 K it is still rising at one of those limits. At 300 and 600 K its coefficient is under 100 μV/K in size, so the carriers' own conduction of heat would leave a poor thermoelectric.", "The remaining notes are on the crystal's structure and ground state.", "At its size, the gap in r²SCAN is typically 20 to 40% too narrow, by our tests, and can be under half the real one."], "on_the_method": {"known_error": "In our only tests with gaps over 1 eV in r²SCAN, on three oxides and TiCoSb, whose gaps reach 2.2 eV, it fell short of all 14 measured coefficients, typically by a third."}}, "run_times": {"this_property": ["r²SCAN+SOC single point with band energies, 4 runs (8 atoms, 75 k-points): from 11 s (bands at 27 k-points) to 37 s (bands at 101 k-points) on 16 vCPUs, summing to 88 s.", "BoltzTraP2, band interpolation and Boltzmann transport (8 atoms, 16 bands, 222 irreducible k-points): 13 s on 4 vCPUs (AMD EPYC).", "BoltzTraP2, band interpolation and search for valleys (8 atoms, 16 bands, 222 irreducible k-points): 16 s on 4 vCPUs (AMD EPYC).", "Together these used 25 vCPU-minutes."]}}